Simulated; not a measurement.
{"formula": "Y2ScRh3", "space_group": "P4/mmm", "property": "optical response and colour of a metal", "method": {"name": "r²SCAN", "program": "dft", "known_error": "In our tests on 21 metals, its reflectance near 633 nm missed the measured one by 4 percentage points in the median, but by 19 to 28 in copper, TiN and AuAl₂, and in an earlier test by 38 in VN."}, "notes": ["The spectrum is that of independent particles, without local fields or spin–orbit coupling. The free electrons' damping isn't calculated, but taken as 0.1 eV. The transitions between bands are smeared by 0.1 eV, and their lifetimes, which would smooth peaks and dips, are left out.", "A reflectance is a flat surface's at normal incidence, and the colour is that of its mirror reflection in daylight. They and ε are means over polarisations. The film is free-standing and has that mean ε, and the sunlight is AM1.5G. The sphere is far smaller than the wavelength, and a value for a range is a mean over photon energy. The dip is the lowest clear local minimum from 390 to 750 nm, and its place is only rough.", "The lowest plasmon is taken as the first energy at which ε₁ rises through zero with an ε₂ under 2, or under 5 if that zero is sharp. The strongest peak of energy loss can lie far higher. Over 8 eV ε₁ often grazes zero, so the plasmon can be many eV wide, and another zero could have counted. Its energy hasn't been tested against measurement."], "values": {"unscreened_plasma_energy_of_free_electrons_eV": 4.8, "least_unscreened_plasma_energy_over_polarisations_eV": 4.71, "polarisation_of_plasmon_and_onset": "none, as they are those of the mean ε", "lowest_plasmon_eV": 10.96, "interband_onset_eV": null, "reflectance_percent": {"450 nm": 30, "550 nm": 45, "633 nm": 54, "650 nm": 56}, "permittivity_at_633_nm": {"ε1": -4.7, "ε2": 9.8}, "dip_in_reflectance": {"wavelength_nm": 450, "reflectance_percent": 30}, "interband_ε2": {"0.5 eV": 79, "0.75 eV": 43, "1 eV": 33, "1.25 eV": 20, "1.5 eV": 14, "2 eV": 9.3, "3 eV": 7.9, "5 eV": 10}, "plasmonic_quality_−ε1/ε2_at_633_nm": 0.48, "colour_CIELAB": {"L*": 73, "a*": 4, "b*": 17, "C*": 18}, "sunlight_absorbed_by_an_opaque_piece_percent": 40, "daylight_through_a_10_nm_film_percent": 45, "width_of_hyperbolic_range_eV": 0.0, "absorption_of_a_small_sphere_in_water_um2_per_um3": {"400 to 700 nm": 23, "700 to 1350 nm": 6.1}, "mean_interband_ε2_from_800_to_2500_nm": 34}, "structure": {"cell": {"a": 3.324, "c": 10.198}, "sites": [["Y", "2g", 0, 0, 0.3277], ["Sc", "1a", 0, 0, 0], ["Rh", "1d", 0.5, 0.5, 0.5], ["Rh", "2h", 0.5, 0.5, 0.1512]], "relaxed_in": "r²SCAN", "starting_structure": "a calculated one from the Alexandria database"}, "ground_state": {"method": "r²SCAN", "program": "dft", "energy_above_hull_meV_per_atom": 25, "magnetic_order": "none"}, "notes_on_the_results": {"notes": ["The free electrons' plasma energy is 4.80 eV (4.7 across c and 5.0 along c). The mean ε₁ first rises through zero at 2.44 eV, but with an ε₂ of 7.2 that is too damped to count as a plasmon. The lowest zero that is sharp, or has little loss, is the plasmon at 10.96 eV.", "Up to 8 eV, the mean ε₂ of the transitions between bands has a local peak of 15 at 4.3 eV. It is already over 1 at 0.3 eV, the lowest energy that is looked at, so no onset is given. A clear window, in which it stays under 1 just above the plasmon, is looked for only where the plasmon lies under 5 eV.", "Between 0.5 and 5 eV, a small sphere of it in water absorbs with its most prominent peak at 2.39 eV, where its cross-section for each volume is 30 μm² per μm³ and ε is −0.76 + 7.6i for the polarisation that absorbs most. By 5 eV that cross-section has risen further, to 52. The sphere's plasmon needs ε₁ near −3.5 and a small ε₂.", "From 4.35 eV to 4.52 eV, ε₁ is negative for one polarisation and positive for another. But to count as hyperbolic it has to be larger in size than ε₂ in both, and no such range is 0.05 eV wide. Within that stretch it comes nearest at 4.47 eV, where ε is −1.3 + 14i across c and 1.5 + 16i along c."]}, "run_times": {"this_property": ["r²SCAN single point with independent-particle optics (6 atoms, 486 k-points, 107 bands, k·p interpolation between the k-points): 64 s on 4 vCPUs (AMD EPYC)."]}}